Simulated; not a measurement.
{"formula": "Cs2RbIrCl6", "space_group": "Fm-3m", "property": "spin–orbit splittings at the band edges", "method": {"name": "r²SCAN with spin–orbit coupling", "program": "dft", "known_error": "In our tests on 11 semiconductors with no atom heavier than tellurium, r²SCAN's split-off energies were typically 5% under the measured ones (in Carrier and Wei, arXiv:cond-mat/0403409), while its gaps are usually too narrow, and its spin splittings have had only one test against measurement (Sakano et al., arXiv:1205.3005)."}, "notes": ["The bands, and so the gap, were made self-consistent with spin–orbit coupling, with no atom moved.", "The crystal has an inversion, which with time reversal keeps every level twofold, so no band's spins are split.", "The remaining notes are on the crystal's structure and ground state.", "In our tests on compounds of Rh, Ir, Pd, Pt or Au with oxygen or a halogen, the gap in r²SCAN+rVV10 was typically 30 to 50% narrower than HSE06's, which may itself be too wide.", "With spin–orbit coupling a gap in r²SCAN+rVV10 is usually too narrow, so it needn't be nearer the real one than the gap without."], "structure": {"cell": {"a": 10.725}, "sites": [["Cs", "8c", 0.25, 0.25, 0.25], ["Rb", "4a", 0, 0, 0], ["Ir", "4b", 0.5, 0.5, 0.5], ["Cl", "24e", 0.2812, 0, 0]], "relaxed_in": "r²SCAN+rVV10", "starting_structure": "a calculated one from the Alexandria database"}, "values": {"r²SCAN_gap_without_the_coupling_eV": 2.47, "r²SCAN_gap_with_the_coupling_eV": 2.25, "valence_top_at": "X", "conduction_bottom_at": "X", "valence_spin_splitting_meV": 0, "valence_spin_splitting_coefficient_α_eV_Å": 0, "conduction_spin_splitting_meV": 0, "conduction_spin_splitting_coefficient_α_eV_Å": 0}, "ground_state": {"method": "r²SCAN+rVV10", "program": "dft", "energy_above_hull_meV_per_atom": 8, "magnetic_order": "none"}, "notes_on_the_results": {"notes": ["Without the coupling, the valence edge at X has three levels within 349 meV. With it, the second pair of levels there lies 540 meV lower than the first, and the third 794 meV lower. The closest fit to one threefold level has a split-off energy of 615 meV, with the reverse of the coupling's sign in p orbitals. That doesn't count as a value, since levels so far apart may be unrelated, and fit by chance.", "Without the coupling, the conduction edge isn't a threefold level that lies clear of the other bands, so it gets no split-off energy."]}, "run_times": {"this_property": ["r²SCAN single point, 2 runs (10 atoms): 5 s (3×3×3 k-mesh) and 6 s (5×5×5 k-mesh) on 4 vCPUs.", "r²SCAN single point with band energies, 2 runs (10 atoms, 3×3×3 k-mesh): 7 s (bands at 3 k-points) and 13 s (bands at 22 k-points) on 4 vCPUs (Intel Xeon).", "r²SCAN+SOC single point with band energies (10 atoms, 3×3×3 k-mesh, with a search for the band edges over many further k-points): 6 s on 16 vCPUs (Intel Xeon).", "Together these used 3.7 vCPU-minutes."]}}